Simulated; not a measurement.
{"formula": "Ti4PdBi", "space_group": "C2/m", "property": "electric field gradients and quadrupole couplings", "method": {"name": "r²SCAN", "program": "our DFT code", "known_error": "In our tests on 74 crystals, none a known magnet or with a U, 83 quadrupole couplings lay typically 10% from the measured ones, but small ones can be far off, and in four salts with nearly degenerate d orbitals Fe's Mössbauer splittings were mostly 1.6 to 3 times too large."}, "notes": ["The gradients are for atoms at rest. Vzz is the tensor's principal value of largest size. A coupling is the size of eQVzz/h, for the isotope's tabulated quadrupole moment Q (Stone, IAEA, INDC(NDS)-0833, 2021, and for Bi arXiv:2503.19488). A site's number counts its element's sites in the structure's order. The gradients are calculated with harder PAW data than usual, which can change the gradients at elements other than Bi by about a tenth.", "Spin–orbit coupling is left out, which can move the gradients at and beside Bi. In our tests it moved some heavy elements' by next to nothing, and Bi's in Bi₂Se₃ by over half.", "The gradient at Pd is what is left of large parts that cancel. In our repeats of gradients over 0.3 × 10²¹ V/m² that passed our other checks, our DFT code's and VASP's sizes differed by over a quarter at 3 of 36 sites of Pd and 12 of 55 of Pt.", "The gradients are those of the magnetic state, whose order, uneven filling of the orbitals or slight distortion can give a site a gradient or an asymmetry that the structure's symmetry forbids. Where it makes a site's atoms differ, the largest is given. An NQR line leaves out the hyperfine field of that order, which would split it."], "caution": "Some of these results are doubtful; see the notes after them.", "structure": {"cell": {"a": 9.989, "b": 3.39, "c": 6.635, "beta": 108.78}, "sites": [["Ti", "4i", 0.3271, 0, 0.6832], ["Ti", "4i", 0.338, 0, 0.1458], ["Pd", "2a", 0, 0, 0], ["Bi", "2c", 0, 0, 0.5]], "relaxed_in": "r²SCAN", "starting_structure": "a calculated one from the Alexandria database"}, "values": {"sites": {"Ti1": {"Vzz_1e21_V_per_m2": -2.1, "asymmetry": 0.52, "isotope": "49Ti", "quadrupole_coupling_size_MHz": 12.5, "highest_NQR_line_MHz": 2.61}, "Ti2": {"Vzz_1e21_V_per_m2": -1.7, "asymmetry": 0.36, "isotope": "49Ti", "quadrupole_coupling_size_MHz": 10.2, "highest_NQR_line_MHz": 2.15}, "Pd": {"Vzz_1e21_V_per_m2": -10.7, "asymmetry": 0.16, "isotope": "105Pd", "quadrupole_coupling_size_MHz": 170, "highest_NQR_line_MHz": 50.9}, "Bi": {"Vzz_1e21_V_per_m2": -3.05, "asymmetry": 0.59, "Vzz_axis": "towards a neighbouring Ti", "isotope": "209Bi", "quadrupole_coupling_size_MHz": 31.2, "highest_NQR_line_MHz": 5.05}}}, "ground_state": {"method": "r²SCAN", "program": "our DFT code", "energy_above_hull_meV_per_atom": 98, "magnetic_order": "ferromagnetic", "kind_of_order_is_decided_in_this_method": false}, "notes_on_the_results": {"notes": ["By Löwdin's projections, Bi's p orbital along the axis of Vzz holds 1.29 electrons, and the two across it 1.25 each on average. These counts move charge from anions to cations, so they compare only between sites with like neighbours, and to about 0.03 electron. In our tests an imbalance of under 0.2 electron followed the gradient poorly.", "At Ti1, Ti2 and Pd, a coarser mesh of k-points may change the gradient by up to a quarter, or by 0.04 × 10²¹ V/m² where it is small.", "The remaining notes are on the crystal's structure and ground state.", "The magnetic order is undecided, since the lowest states are too close to rank with confidence. DFT often gives a metal weak moments that the real one lacks, so this one's may not be real."]}, "run_times": {"this_property": ["Our DFT code, r²SCAN single point with electric field gradients, 2 runs (6 atoms, spin-polarised, 800 eV cutoff): 85 s (1,920 k-points) and 4.6 min (3,888 k-points) on 16 vCPUs (AMD EPYC).", "Our DFT code, r²SCAN single point (6 atoms, 972 k-points, spin-polarised): 41 s on 16 vCPUs (AMD EPYC).", "Together these used 1.8 vCPU-hours."]}}